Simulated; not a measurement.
{"formula": "Ca2MgZn4Al3", "space_group": "P-4m2", "property": "Bader charges", "method": {"name": "r²SCAN, with Bader's analysis of the density", "program": "our DFT code", "known_error": "In our tests on over 100 crystals, our DFT code's and VASP's mean charges of an element differed by 0.01 e in the median, and by about 0.3 e at most, in perchlorates, where our DFT code's match a calculation with all the electrons."}, "notes": ["Sites are numbered by element in the order of the structure's list, and are given only where an element's atoms differ by 0.05 e or more.", "A Bader charge is not an oxidation state: in a salt it's usually smaller, and in an alloy it also counts how the atoms share the space.", "Our own script averages the atoms' charges, and gives any maximum of the density on a bond between two like atoms of a non-metal or metalloid to those atoms.", "Electrons between the atoms, as in an electride, count as an atom's unless the density has a maximum there."], "structure": {"cell": {"a": 4.27, "c": 10.996}, "sites": [["Ca", "2g", 0, 0.5, 0.2592], ["Mg", "1a", 0, 0, 0], ["Zn", "1c", 0.5, 0.5, 0.5], ["Zn", "1d", 0, 0, 0.5], ["Zn", "2g", 0, 0.5, 0.8569], ["Al", "1b", 0.5, 0.5, 0], ["Al", "2g", 0, 0.5, 0.6304]], "relaxed_in": "r²SCAN", "starting_structure": "a calculated one from the Alexandria database"}, "values": {"mean_charges_e": {"Ca": 1.38, "Mg": 1.44, "Zn": -1.35, "Al": 0.41}, "charges_of_unlike_sites_e": {"Zn1": -0.94, "Zn2": -0.92, "Zn3": -1.77, "Al1": 0.11, "Al2": 0.55}, "mean_basin_volumes_Å3": {"Ca": 14.9, "Mg": 7.4, "Zn": 27.1, "Al": 18.3}}, "ground_state": {"method": "r²SCAN", "program": "our DFT code", "energy_above_hull_meV_per_atom": 53, "magnetic_order": "none"}, "run_times": {"this_property": ["Our DFT code, r²SCAN single point with Bader charges (10 atoms, 432 k-points): 40 s on 4 vCPUs (Intel Xeon)."]}}